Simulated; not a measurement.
{"formula": "NbV3(PO4)6", "space_group": "P1", "property": "band gap and magnetic moments under pressure", "method": {"name": "r²SCAN+U (U = 1 eV on V), from cells of slightly less and more volume with the shape and atoms relaxed, at 0 K", "program": "dft", "known_error": "In our tests of r²SCAN on nine mostly stiff crystals without moments, the gap's dE/d ln V was on average 1.0 eV from the measured one and its dE/dP 7 meV per GPa, though a soft crystal's error per GPa can be many times that, and those tests say nothing of a magnet's slopes."}, "notes": ["The remaining notes are on the crystal's structure and ground state.", "r²SCAN+U can choose the wrong magnetic order, or give one to a crystal that really has none.", "A U can give moments to a compound with one d electron that really has none, as it does the metal SrVO₃, and VO₂, whose ions really pair.", "With a U, an order of the d orbitals can distort a crystal far more than it really does."], "caution": "Some of these results are doubtful; see the notes after them.", "structure": {"cell": {"a": 8.431, "b": 8.467, "c": 8.698, "alpha": 118.77, "beta": 90.26, "gamma": 119.86}, "sites": [["Nb", "1a", 0, 0, 0], ["V", "1a", 0.2871, 0.5741, 0.8497], ["V", "1a", 0.5023, 0.0022, 0.504], ["V", "1a", 0.7819, 0.5666, 0.3439], ["P", "1a", 0.1068, 0.7711, 0.1716], ["P", "1a", 0.1768, 0.781, 0.6687], ["P", "1a", 0.4021, 0.5152, 0.1784], ["P", "1a", 0.6079, 0.4958, 0.6716], ["P", "1a", 0.6605, 0.0643, 0.1696], ["P", "1a", 0.8912, 0.0624, 0.6614], ["O", "1a", 0.0106, 0.6659, 0.4996], ["O", "1a", 0.08, 0.2655, 0.7061], ["O", "1a", 0.1037, 0.9426, 0.1526], ["O", "1a", 0.1394, 0.6296, 0.0002], ["O", "1a", 0.1577, 0.9382, 0.8425], ["O", "1a", 0.1769, 0.6101, 0.6837], ["O", "1a", 0.2063, 0.3116, 0.1403], ["O", "1a", 0.2712, 0.8998, 0.3478], ["O", "1a", 0.3688, 0.9276, 0.6501], ["O", "1a", 0.4001, 0.5419, 0.0197], ["O", "1a", 0.4396, 0.7124, 0.3612], ["O", "1a", 0.4425, 0.5223, 0.7123], ["O", "1a", 0.4846, 0.8854, 0.9974], ["O", "1a", 0.5521, 0.2769, 0.6412], ["O", "1a", 0.5562, 0.474, 0.198], ["O", "1a", 0.6251, 0.0598, 0.341], ["O", "1a", 0.6387, 0.4961, 0.5018], ["O", "1a", 0.7254, 0.0932, 0.6458], ["O", "1a", 0.7275, 0.2827, 0.2019], ["O", "1a", 0.7914, 0.6783, 0.8405], ["O", "1a", 0.8294, 0.0369, 0.1398], ["O", "1a", 0.8486, 0.8641, 0.4802], ["O", "1a", 0.8898, 0.0292, 0.8216], ["O", "1a", 0.9148, 0.6223, 0.1797]], "relaxed_in": "r²SCAN+U (U = 1 eV on V)", "starting_structure": "a calculated one from the Materials Project"}, "values": {"gap_slope_with_pressure_meV_per_GPa": null, "gap_slope_with_log_volume_eV": null, "least_direct_gap_slope_with_log_volume_eV": null, "log_moment_slope_with_log_volume": 0.41, "hydrostatic_bulk_modulus_GPa": 57.8}, "ground_state": {"method": "r²SCAN+U", "program": "dft", "energy_above_hull_meV_per_atom": 14, "band_gap_eV": 0.74, "magnetic_order": "ferromagnetic", "kind_of_order_is_decided_in_this_method": false}, "notes_on_the_results": {"notes": ["With 2% less and more volume (steps of 0.02 in ln V), and the shape and atoms relaxed, in the same magnetic order, the pressure changes by +1.15 and −1.16 GPa, which is a bulk modulus of 57.8 GPa. Each 1% of volume changes a by 0.22%, b by 0.25% and c by 0.42%, and the angles too.", "The r²SCAN+U gap changes by −14 meV when squeezed and by +28 meV when stretched. Those make no single slope. The squeezed side alone gives a dE/d ln V of 0.72 eV and the stretched side 1.39, and neither counts as a result.", "The least direct gap changes by −16 meV when squeezed and by +27 meV when stretched. Those make no single slope. The squeezed side alone gives a dE/d ln V of 0.78 eV and the stretched side 1.33, and neither counts as a result.", "The integral of the spin density's size, which is 0.08 μB per atom, changes by −0.76% when squeezed and by +0.87% when stretched, so d ln m/d ln V is 0.41. The net moment doesn't change.", "The remaining notes are on the crystal's structure and ground state.", "The crystal's relaxation began in space group R3 with 34 atoms in the primitive cell, and didn't keep that symmetry.", "The magnetic order is undecided, since the lowest states are too close to rank with confidence.", "The gap depends on the order: in r²SCAN+U and on the same k-points, another state, with opposed spins and no net moment, has a gap that is 0.06 eV wider."]}, "run_times": {"this_property": ["r²SCAN+U relaxation in a fixed cell, 11 runs (68 atoms, 54 k-points, spin-polarised): from 11 min (6 steps) to 21 min (10 steps) on 16 vCPUs (AMD EPYC), summing to 3.1 h.", "r²SCAN+U single point, 3 runs (34 atoms, spin-polarised): from 89 s (108 k-points) to 2.0 min (5×5×5 k-mesh) on 16 vCPUs (AMD EPYC), summing to 5.2 min.", "r²SCAN+U single point with band energies, 3 runs (34 atoms, spin-polarised): from 1.9 min (108 k-points, bands at 49 k-points) to 2.3 min (5×5×5 k-mesh, bands at 51 k-points) on 16 vCPUs (AMD EPYC), summing to 6.0 min.", "Together these used 52 vCPU-hours."]}}